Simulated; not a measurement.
{"title": "Infrared bands before and after a step. Next cycle's ligand exchange, on α-cristobalite SiO₂(101) with 4.9 single silanols per nm²: first GeCl₄ binds at O–H and loses Cl as HCl; then H₂O replaces the grafted group's Cl with OH, releasing HCl (three times); and in this step HfCl₄ binds at the grafted group's O–H and loses Cl as HCl", "sort": "next cycle's ligand exchange", "process": "Steps of this sort occur in a precursor's half-cycle of atomic layer deposition. These molecules and this surface are one of many combinations that were calculated for comparison, and need not be a working process.", "equation": "Ge–O–H* + HfCl₄ → Ge–O–HfCl₃* + HCl", "notation": "A star marks what is bound to the surface. The atoms before a grafted atom count the surface's hydrogens that its ligands have taken, and it may be bonded to more.", "surface": "α-cristobalite SiO₂(101) with 4.9 single silanols per nm², carrying the product of O–H* + GeCl₄ → O–GeCl₃* + HCl, and then of O–GeCl₃* + H₂O → O–GeCl₂(OH)* + HCl, and then of O–GeCl₂(OH)* + H₂O → O–GeCl(OH)₂* + HCl, and then of O–GeCl(OH)₂* + H₂O → O–Ge(OH)₃* + HCl. Its Ge atom is bonded to one O of the face's own", "molecules": ["GeCl₄, germanium tetrachloride", "H₂O, water", "HfCl₄, hafnium tetrachloride", "HCl, hydrogen chloride"], "series": [{"series": "on α-cristobalite SiO₂(101) with 4.9 single silanols per nm²: first GeCl₄ binds at O–H and loses Cl as HCl; then H₂O replaces the grafted group's Cl with OH, releasing HCl (three times); and in this step MCl₄ binds at the grafted group's O–H and loses Cl as HCl", "what_changes": "the central atom M", "here": "Hf"}, {"series": "on α-cristobalite SiO₂(101) with 4.9 single silanols per nm²: first GeCl₄ binds at O–H and loses Cl as HCl; then H₂O replaces the grafted group's Cl with OH, releasing HCl (three times); and in this step HfL₄ binds at the grafted group's O–H and loses L as HL", "what_changes": "the ligand L", "here": "Cl"}, {"series": "on α-cristobalite SiO₂(101) with 4.9 single silanols per nm², at a grafted M–OH: HfCl₄ binds at O–H and loses Cl as HCl", "what_changes": "the hydroxide or amide that is grafted beneath", "here": "Ge(OH)₃"}], "method": {"structures": "The slab was cut from the bulk crystal, with two sheets of tetrahedra. Its lowest layers are held at the bulk's places, and their cut bonds are capped with H. Its top was annealed with the learned potential PET-MAD-S 1.6, and r²SCAN+rVV10 then chose among several forms. The cell has r²SCAN+rVV10's own lattice constants. A learned potential (or in a few steps a rule) proposed the step's product, and r²SCAN+rVV10 in our DFT code relaxed it and the surface before the step. Lower forms may exist. The periodic cell is 12.86 by 12.86 Å at 99°, with about 10 Å of vacuum along z. For this record each method relaxed all but the 40 held atoms again, in that same cell, by our quasi-Newton optimiser on VASP's forces, to 0.015 eV/Å unless a doubt says otherwise.", "dft": "Plane-wave PAW DFT in VASP 6.6.1, with a cutoff of 520 eV, the Γ point alone, Gaussian smearing of 0.01 eV, a dipole correction, and no spin unless a note says so. A value is r²SCAN+rVV10's unless it names another method.", "vibrations": "Each method's force constants are from central differences of its forces, at ±0.03 Å, or ±0.015 Å for an H on C, N, O, F or another H. Only the atoms whose positions are listed move: the added and the reacting groups, some other groups whose bond to H the step stretches, shortens or turns, and some of the atoms that hold them. The others are held in place, and atoms that a translation of the slab relates share their constants.", "bands": "A band gathers nearby modes with one assignment, and gives their summed intensity and their mean wavenumber, weighted by the intensities of r²SCAN+rVV10's modes. Another method's modes, and those with every moving H replaced by D, are matched by overlap, and left out where that is poor. Modes under 300 cm⁻¹ aren't given, nor the slab's own, nor most that are dark because like groups move out of phase. A band's coupling is the kinetic energy that the held neighbours would have as free masses, as a share of its own. It's stated from 4%, where the band is less sure, and the band is left out from 8%, or from 30% for a ligand's own motion. Some that are given still lie among the slab's own phonons, and would mix with them.", "assignments": "Our code makes the assignments, by each bond's share of the potential energy and the bends' kinetic energies. Shares are rough for bends, and for bonds in a ring or a bridge, so a name with a share under half is unsure too. “On” lists a group's bonded neighbours, and a dash says nothing of a bond's order. Symmetric and antisymmetric compare a bridge's bonds to like atoms, and otherwise the like bonds of the atom that is named first. A skeletal bend changes the directions of the named atom's bonds to heavy atoms. Its share is scaled down above 1100 cm⁻¹, where such motion is mostly recoil. A group is called hydrogen-bonded if its H points towards a C, N, O or F within 2.2 Å, and weakly so within 2.6 Å. Those limits are 2.3 and 2.9 Å for a heavier chalcogen or halogen, and 1.8 and 2.05 Å for a hydride. A force constant is the Cartesian one between the bond's two atoms, along the bond, and not a valence one.", "intensities": "An intensity is the usual double-harmonic one, per mole of cells, for only the named directions of the field. The normal one is from the slope of the whole cell's dipole, so it includes the slab's screening, and is that for a field in the vacuum. That slope is found from the forces in fields of ±0.1 V/Å in PBEsol, and otherwise from the displacements. The in-plane one sums both directions, from PBEsol's Born charges by perturbation theory, with no dipole correction. These are rough on so few k-points, and what their sum misses zero by is taken off the slab's own heavy atoms. ", "anharmonicity": "“With anharmonicity” is an estimate for stretches of H, which takes each bond as a Morse oscillator whose exponent is from DFT's forces at ±0.06 Å, with one exponent for all of a carbon's H. It's rough for hydrogen-bonded groups."}, "known_errors": ["Against 27 measured bands of groups on oxides and nitrides, mostly as powders or films, r²SCAN+rVV10's wavenumbers (with anharmonicity for stretches of H, and otherwise harmonic) are a median 1.5% off, or 27 cm⁻¹, with 11 too high. 25 are within 6%, and the worst is 9% off. Of 24 differences of 20 cm⁻¹ or more between like bands, 19 have the right sign, and their median error is 60%. 2 more measured bands couldn't be matched with a calculated one. 1 hadn't finished, and couldn't turn the verdict. That missed our marks, which were a median of 2.5%, nine in ten within 6%, four signs in five, and differences to 50%.", "Intensities weren't checked on surfaces. In 21 measured bands of 8 small gases, r²SCAN+rVV10's are a median 18% off, and lie between 0.7 and 1.6 times the measured ones, which are themselves unsure by 10 to 20%.", "The former's intensities of over 10 km/mol changed by a median of under 1% (at most 87%).", "The former's intensities of over 10 km/mol changed by a median 3% (at most 25%).", "Wavenumbers are unscaled, and are for this one structure at rest, with its periodic images moving in phase. Overtones, Fermi resonances, line widths, temperature, other conformers and sites, and coupling to groups that are held are all left out."], "before_the_step": {"moving_atoms": "GeSi₆H₈O₉", "modes_given": "25 of 72", "bands": [{"assignment": "O–H stretch of OH on Ge", "at": "O117", "modes": 1, "harmonic_per_cm": {"r²SCAN+rVV10": 3801, "rev-vdW-DF2": 3675, "PBEsol": 3699}, "with_anharmonicity_per_cm": 3617, "harmonic_with_D_per_cm": 2767, "bond_Å": {"r²SCAN+rVV10": 0.963, "rev-vdW-DF2": 0.974, "PBEsol": 0.974}, "force_constant_eV_per_Å2": 49.7}, {"assignment": "O–H stretch of weakly hydrogen-bonded OH on Si", "at": "O104 O106", "modes": 2, "harmonic_per_cm": {"r²SCAN+rVV10": 3764, "rev-vdW-DF2": 3626, "PBEsol": 3607}, "range_per_cm": [3754, 3774], "with_anharmonicity_per_cm": 3573, "harmonic_with_D_per_cm": 2742, "bond_Å": {"r²SCAN+rVV10": 0.965, "rev-vdW-DF2": 0.976, "PBEsol": 0.978}, "force_constant_eV_per_Å2": 48.8, "hydrogen_bond": "2.58 Å from H to O"}, {"assignment": "O–H stretch of weakly hydrogen-bonded OH on Si", "at": "O97", "modes": 1, "harmonic_per_cm": {"r²SCAN+rVV10": 3694, "rev-vdW-DF2": 3541, "PBEsol": 3490}, "with_anharmonicity_per_cm": 3496, "harmonic_with_D_per_cm": 2691, "bond_Å": {"r²SCAN+rVV10": 0.968, "rev-vdW-DF2": 0.981, "PBEsol": 0.985}, "force_constant_eV_per_Å2": 47.0, "hydrogen_bond": "2.29 Å from H to O"}, {"assignment": "O–H stretch of hydrogen-bonded OH on Si", "at": "O100", "modes": 1, "harmonic_per_cm": {"r²SCAN+rVV10": 3620, "rev-vdW-DF2": 3468, "PBEsol": 3318}, "with_anharmonicity_per_cm": 3408, "harmonic_with_D_per_cm": 2637, "bond_Å": {"r²SCAN+rVV10": 0.971, "rev-vdW-DF2": 0.984, "PBEsol": 0.993}, "force_constant_eV_per_Å2": 45.0, "hydrogen_bond": "1.96 Å from H to O"}, {"assignment": "O–H stretch of hydrogen-bonded OH on Ge", "at": "O112", "modes": 1, "harmonic_per_cm": {"r²SCAN+rVV10": 3511, "rev-vdW-DF2": 3367, "PBEsol": 3275}, "with_anharmonicity_per_cm": 3286, "harmonic_with_D_per_cm": 2559, "bond_Å": {"r²SCAN+rVV10": 0.978, "rev-vdW-DF2": 0.99, "PBEsol": 0.996}, "force_constant_eV_per_Å2": 42.7, "hydrogen_bond": "1.90 Å from H to O"}, {"assignment": "O–H stretch of hydrogen-bonded OH on Si", "at": "O105", "share_percent": 75, "mixed_with": "O–H stretch of hydrogen-bonded OH on Ge (24%)", "modes": 1, "harmonic_per_cm": {"r²SCAN+rVV10": 3441, "rev-vdW-DF2": 3295, "PBEsol": 3119}, "with_anharmonicity_per_cm": 3204, "harmonic_with_D_per_cm": 2507, "bond_Å": {"r²SCAN+rVV10": 0.981, "rev-vdW-DF2": 0.993, "PBEsol": 1.006}, "force_constant_eV_per_Å2": 40.8, "hydrogen_bond": "1.83 Å from H to O"}, {"assignment": "O–H stretch of hydrogen-bonded OH on Ge", "at": "O114", "mixed_with": "O–H stretch of hydrogen-bonded OH on Si (19%)", "modes": 1, "harmonic_per_cm": {"r²SCAN+rVV10": 3361, "rev-vdW-DF2": 3201, "PBEsol": 3005}, "with_anharmonicity_per_cm": 3119, "harmonic_with_D_per_cm": 2451, "bond_Å": {"r²SCAN+rVV10": 0.984, "rev-vdW-DF2": 0.998, "PBEsol": 1.009}, "force_constant_eV_per_Å2": 39.5, "hydrogen_bond": "1.74 Å from H to O"}, {"assignment": "bend of OH on Ge", "at": "O114", "modes": 1, "harmonic_per_cm": {"r²SCAN+rVV10": 1275, "rev-vdW-DF2": 1274, "PBEsol": 1339}}, {"assignment": "Si–O stretch of O on Ge and Si", "at": "O98", "share_percent": 33, "mixed_with": "bend of OH on Ge (26%); Ge–O stretch of O on Ge and Si (16%)", "modes": 2, "harmonic_per_cm": {"r²SCAN+rVV10": 1123, "rev-vdW-DF2": 1096, "PBEsol": 1118}, "range_per_cm": [1108, 1139], "by_field_per_cm": {"normal": 1132, "in_plane": 1114}, "bond_Å": {"r²SCAN+rVV10": 1.601, "rev-vdW-DF2": 1.614, "PBEsol": 1.613}, "force_constant_eV_per_Å2": 28.4}, {"assignment": "bend of OH on Si", "at": "O105", "share_percent": 54, "mixed_with": "bend of OH on Ge (40%)", "modes": 1, "harmonic_per_cm": {"r²SCAN+rVV10": 1053, "rev-vdW-DF2": 1040, "PBEsol": 1061}, "harmonic_with_D_per_cm": 795}, {"assignment": "bend of OH on Si", "at": "O97 O100 O104 O106", "share_percent": 55, "mixed_with": "Si–O stretch of OH on Si (24%); motion of the slab's own bonds (17%)", "modes": 4, "harmonic_per_cm": {"r²SCAN+rVV10": 972, "rev-vdW-DF2": 960, "PBEsol": 978}, "range_per_cm": [953, 1004], "by_field_per_cm": {"normal": 966, "in_plane": 973}}, {"assignment": "Si–O stretch of OH on Si", "at": "O97 O100 O104 O105 O106", "share_percent": 60, "mixed_with": "motion of the slab's own bonds (16%); bend of OH on Ge (11%)", "modes": 6, "harmonic_per_cm": {"r²SCAN+rVV10": 921, "rev-vdW-DF2": 896, "PBEsol": 907}, "range_per_cm": [896, 954], "by_field_per_cm": {"normal": 934, "in_plane": 912}, "harmonic_with_D_per_cm": 888, "bond_Å": {"r²SCAN+rVV10": 1.628, "rev-vdW-DF2": 1.642, "PBEsol": 1.637}, "force_constant_eV_per_Å2": 26.4}, {"assignment": "antisymmetric Ge–O stretch of OH on Ge", "at": "O117", "share_percent": 74, "modes": 1, "harmonic_per_cm": {"r²SCAN+rVV10": 771, "rev-vdW-DF2": 747}, "harmonic_with_D_per_cm": 758, "bond_Å": {"r²SCAN+rVV10": 1.749, "rev-vdW-DF2": 1.762, "PBEsol": 1.75}, "force_constant_eV_per_Å2": 24.6}, {"assignment": "Ge–O stretch of OH on Ge", "at": "O114", "modes": 1, "harmonic_per_cm": {"r²SCAN+rVV10": 732, "rev-vdW-DF2": 695, "PBEsol": 708}, "harmonic_with_D_per_cm": 720, "normal_intensity_km_per_mol": {"r²SCAN+rVV10": 0.0, "rev-vdW-DF2": 0.2, "PBEsol": 1.9}, "bond_Å": {"r²SCAN+rVV10": 1.759, "rev-vdW-DF2": 1.773, "PBEsol": 1.764}, "force_constant_eV_per_Å2": 22.2}, {"assignment": "symmetric Ge–O stretch of OH on Ge", "at": "O112", "share_percent": 79, "coupling_percent": 11, "modes": 1, "harmonic_per_cm": {"r²SCAN+rVV10": 705, "rev-vdW-DF2": 666, "PBEsol": 686}, "harmonic_with_D_per_cm": 688, "bond_Å": {"r²SCAN+rVV10": 1.766, "rev-vdW-DF2": 1.781, "PBEsol": 1.773}, "force_constant_eV_per_Å2": 21.7}], "strongest_left_out_for_their_coupling": ["torsion of OH on Si", "torsion of OH on Ge", "skeletal bend at Ge on four O", "Ge–O stretch of O on Ge and Si"], "agreement": "rev-vdW-DF2's wavenumbers lie a mean 3.3% below r²SCAN+rVV10's, and it agrees on the order of 23 of 23 pairs of bands 20 to 200 cm⁻¹ apart. PBEsol's wavenumbers lie a mean 3.5% below r²SCAN+rVV10's, and it agrees on the order of 20 of 20 pairs of bands 20 to 200 cm⁻¹ apart.", "positions_Å": "Si73 5.01 7.49 11.08; Si74 1.18 10.55 11.15; Si76 -2.46 13.72 11.14; Si81 5.10 12.29 11.52; Si82 1.41 15.56 11.56; Si83 8.77 9.04 11.50; O97 5.21 8.18 12.55; O98 1.19 10.91 12.71; O100 -2.33 14.31 12.64; H101 6.11 8.14 12.90; H102 4.91 10.67 13.07; O104 4.79 11.63 12.98; O105 1.23 14.97 13.06; O106 8.39 8.35 12.92; H108 1.97 14.46 13.44; H109 8.77 7.48 13.10; Ge111 1.07 11.90 14.13; O112 2.53 12.90 14.21; H113 3.32 12.43 13.88; O114 -0.28 13.03 14.13; H115 -1.90 13.72 13.28; H116 0.08 13.87 13.77; O117 0.89 10.75 15.43; H118 0.59 11.18 16.24"}, "after_the_step": {"moving_atoms": "HfGeSi₆H₇O₉Cl₃", "modes_given": "28 of 81", "bands": [{"assignment": "O–H stretch of OH on Si", "at": "O106", "modes": 1, "harmonic_per_cm": {"r²SCAN+rVV10": 3823, "rev-vdW-DF2": 3681, "PBEsol": 3641}, "with_anharmonicity_per_cm": 3636, "harmonic_with_D_per_cm": 2784, "bond_Å": {"r²SCAN+rVV10": 0.961, "rev-vdW-DF2": 0.973, "PBEsol": 0.976}, "force_constant_eV_per_Å2": 50.1}, {"assignment": "O–H stretch of OH on Ge", "at": "O117", "modes": 1, "harmonic_per_cm": {"r²SCAN+rVV10": 3757, "rev-vdW-DF2": 3604, "PBEsol": 3646}, "with_anharmonicity_per_cm": 3570, "harmonic_with_D_per_cm": 2736, "bond_Å": {"r²SCAN+rVV10": 0.966, "rev-vdW-DF2": 0.978, "PBEsol": 0.977}, "force_constant_eV_per_Å2": 48.8}, {"assignment": "O–H stretch of hydrogen-bonded OH on Si", "at": "O97", "modes": 1, "harmonic_per_cm": {"r²SCAN+rVV10": 3565, "rev-vdW-DF2": 3361, "PBEsol": 3298}, "with_anharmonicity_per_cm": 3342, "harmonic_with_D_per_cm": 2597, "bond_Å": {"r²SCAN+rVV10": 0.973, "rev-vdW-DF2": 0.988, "PBEsol": 0.994}, "force_constant_eV_per_Å2": 43.5, "hydrogen_bond": "2.14 Å from H to Cl"}, {"assignment": "O–H stretch of hydrogen-bonded OH on Si", "at": "O100 O105", "modes": 2, "harmonic_per_cm": {"r²SCAN+rVV10": 3498, "rev-vdW-DF2": 3327, "PBEsol": 3220}, "range_per_cm": [3486, 3506], "with_anharmonicity_per_cm": 3265, "harmonic_with_D_per_cm": 2548, "bond_Å": {"r²SCAN+rVV10": 0.977, "rev-vdW-DF2": 0.991, "PBEsol": 0.999}, "force_constant_eV_per_Å2": 41.9, "hydrogen_bond": "1.99 Å from H to Cl or O"}, {"assignment": "O–H stretch of hydrogen-bonded OH on Hf and Si", "at": "O104", "modes": 1, "harmonic_per_cm": {"r²SCAN+rVV10": 3392, "rev-vdW-DF2": 3163, "PBEsol": 3016}, "with_anharmonicity_per_cm": 3161, "harmonic_with_D_per_cm": 2472, "normal_intensity_km_per_mol": {"r²SCAN+rVV10": 0.7, "rev-vdW-DF2": 1.2, "PBEsol": 3.3}, "bond_Å": {"r²SCAN+rVV10": 0.985, "rev-vdW-DF2": 1.002, "PBEsol": 1.012}, "force_constant_eV_per_Å2": 39.7, "hydrogen_bond": "2.02 Å from H to O"}, {"assignment": "O–H stretch of hydrogen-bonded OH on Ge", "at": "O114", "modes": 1, "harmonic_per_cm": {"r²SCAN+rVV10": 3281, "rev-vdW-DF2": 3117, "PBEsol": 2961}, "with_anharmonicity_per_cm": 3022, "harmonic_with_D_per_cm": 2393, "bond_Å": {"r²SCAN+rVV10": 0.989, "rev-vdW-DF2": 1.003, "PBEsol": 1.013}, "force_constant_eV_per_Å2": 37.7, "hydrogen_bond": "1.70 Å from H to O"}, {"assignment": "bend of OH on Ge", "at": "O114", "modes": 1, "harmonic_per_cm": {"r²SCAN+rVV10": 1261, "rev-vdW-DF2": 1254, "PBEsol": 1296}}, {"assignment": "bend of OH on Hf and Si", "at": "O104", "modes": 1, "harmonic_per_cm": {"r²SCAN+rVV10": 1227, "rev-vdW-DF2": 1243, "PBEsol": 1257}, "harmonic_with_D_per_cm": 926}, {"assignment": "bend of OH on Si", "at": "O100 O105", "modes": 2, "harmonic_per_cm": {"r²SCAN+rVV10": 1043, "rev-vdW-DF2": 1039, "PBEsol": 1056}, "range_per_cm": [1030, 1047], "harmonic_with_D_per_cm": 801}, {"assignment": "Si–O stretch of O on Ge and Si", "at": "O98", "share_percent": 64, "mixed_with": "Ge–O stretch of O on Ge and Si (23%)", "modes": 1, "harmonic_per_cm": {"r²SCAN+rVV10": 1017, "rev-vdW-DF2": 967, "PBEsol": 995}, "harmonic_with_D_per_cm": 1019, "bond_Å": {"r²SCAN+rVV10": 1.623, "rev-vdW-DF2": 1.639, "PBEsol": 1.629}, "force_constant_eV_per_Å2": 24.8}, {"assignment": "Si–O stretch of OH on Si", "at": "O106", "share_percent": 77, "mixed_with": "motion of the slab's own bonds (16%)", "modes": 1, "harmonic_per_cm": {"r²SCAN+rVV10": 985, "rev-vdW-DF2": 954, "PBEsol": 973}, "harmonic_with_D_per_cm": 965, "bond_Å": {"r²SCAN+rVV10": 1.613, "rev-vdW-DF2": 1.625, "PBEsol": 1.62}, "force_constant_eV_per_Å2": 29.5}, {"assignment": "bend of OH on Si", "at": "O97", "share_percent": 40, "mixed_with": "Si–O stretch of OH on Si (37%); motion of the slab's own bonds (20%)", "modes": 1, "harmonic_per_cm": {"r²SCAN+rVV10": 960, "rev-vdW-DF2": 964, "PBEsol": 955}}, {"assignment": "bend of OH on Ge", "at": "O117", "modes": 1, "harmonic_per_cm": {"r²SCAN+rVV10": 936, "rev-vdW-DF2": 936, "PBEsol": 929}, "harmonic_with_D_per_cm": 690, "normal_intensity_km_per_mol": {"r²SCAN+rVV10": 0.4, "rev-vdW-DF2": 1.2, "PBEsol": 1.7}}, {"assignment": "Si–O stretch of OH on Si", "at": "O97 O100 O105", "share_percent": 71, "modes": 3, "harmonic_per_cm": {"r²SCAN+rVV10": 911, "rev-vdW-DF2": 887, "PBEsol": 897}, "range_per_cm": [900, 950], "by_field_per_cm": {"normal": 922, "in_plane": 908}, "harmonic_with_D_per_cm": 927, "bond_Å": {"r²SCAN+rVV10": 1.626, "rev-vdW-DF2": 1.639, "PBEsol": 1.635}, "force_constant_eV_per_Å2": 26.3}, {"assignment": "bend of OH on Si", "at": "O106", "share_percent": 72, "mixed_with": "motion of the slab's own bonds (15%)", "coupling_percent": 4, "modes": 1, "harmonic_per_cm": {"r²SCAN+rVV10": 863, "rev-vdW-DF2": 845, "PBEsol": 860}}, {"assignment": "Ge–O stretch of O on Ge and Hf", "at": "O112", "share_percent": 48, "mixed_with": "Hf–O stretch of O on Ge and Hf (30%)", "modes": 1, "harmonic_per_cm": {"r²SCAN+rVV10": 854, "rev-vdW-DF2": 812, "PBEsol": 832}, "harmonic_with_D_per_cm": 851, "bond_Å": {"r²SCAN+rVV10": 1.746, "rev-vdW-DF2": 1.757, "PBEsol": 1.749}, "force_constant_eV_per_Å2": 21.6}, {"assignment": "Si–O stretch of OH on Hf and Si", "at": "O104", "share_percent": 74, "coupling_percent": 7, "modes": 1, "harmonic_per_cm": {"r²SCAN+rVV10": 795, "rev-vdW-DF2": 764, "PBEsol": 781}, "harmonic_with_D_per_cm": 786, "bond_Å": {"r²SCAN+rVV10": 1.694, "rev-vdW-DF2": 1.707, "PBEsol": 1.7}, "force_constant_eV_per_Å2": 16.2}, {"assignment": "antisymmetric Ge–O stretch of OH on Ge", "at": "O114 O117", "share_percent": 56, "modes": 1, "harmonic_per_cm": {"r²SCAN+rVV10": 780, "rev-vdW-DF2": 777}, "bond_Å": {"r²SCAN+rVV10": 1.742, "rev-vdW-DF2": 1.755, "PBEsol": 1.744}, "force_constant_eV_per_Å2": 24.8}, {"assignment": "Ge–O stretch of OH on Ge", "at": "O117", "share_percent": 41, "mixed_with": "torsion of OH on Ge (29%)", "coupling_percent": 6, "modes": 1, "harmonic_per_cm": {"r²SCAN+rVV10": 760, "rev-vdW-DF2": 733}, "bond_Å": {"r²SCAN+rVV10": 1.737, "rev-vdW-DF2": 1.749, "PBEsol": 1.739}, "force_constant_eV_per_Å2": 25.8}, {"assignment": "torsion of OH on Si", "at": "O105", "share_percent": 69, "coupling_percent": 5, "modes": 1, "harmonic_per_cm": {"r²SCAN+rVV10": 544, "rev-vdW-DF2": 551, "PBEsol": 594}, "harmonic_with_D_per_cm": 404}, {"assignment": "Hf–O stretch of O on Ge and Hf", "at": "O112", "share_percent": 49, "mixed_with": "Ge–O stretch of O on Ge and Hf (29%)", "modes": 1, "harmonic_per_cm": {"r²SCAN+rVV10": 538, "rev-vdW-DF2": 531, "PBEsol": 523}, "harmonic_with_D_per_cm": 539, "bond_Å": {"r²SCAN+rVV10": 1.92, "rev-vdW-DF2": 1.936, "PBEsol": 1.922}, "force_constant_eV_per_Å2": 21.9}, {"assignment": "Hf–Cl stretch of Cl on Hf", "at": "Cl123", "coupling_percent": 13, "modes": 1, "harmonic_per_cm": {"r²SCAN+rVV10": 397, "rev-vdW-DF2": 387, "PBEsol": 393}, "harmonic_with_D_per_cm": 396, "bond_Å": {"r²SCAN+rVV10": 2.306, "rev-vdW-DF2": 2.312, "PBEsol": 2.3}, "force_constant_eV_per_Å2": 15.9}, {"assignment": "Hf–Cl stretch of Cl on Hf", "at": "Cl120 Cl122", "share_percent": 50, "mixed_with": "skeletal bend at Ge on four O (24%)", "coupling_percent": 27, "modes": 1, "harmonic_per_cm": {"r²SCAN+rVV10": 313, "rev-vdW-DF2": 305, "PBEsol": 308}, "harmonic_with_D_per_cm": 309, "bond_Å": {"r²SCAN+rVV10": 2.42, "rev-vdW-DF2": 2.432, "PBEsol": 2.417}, "force_constant_eV_per_Å2": 8.5}, {"assignment": "antisymmetric Hf–Cl stretch of Cl on Hf", "at": "Cl120 Cl122", "coupling_percent": 9, "modes": 1, "harmonic_per_cm": {"r²SCAN+rVV10": 308, "rev-vdW-DF2": 297, "PBEsol": 303}, "harmonic_with_D_per_cm": 304, "normal_intensity_km_per_mol": {"r²SCAN+rVV10": 0.0, "rev-vdW-DF2": 0.0, "PBEsol": 0.2}, "bond_Å": {"r²SCAN+rVV10": 2.421, "rev-vdW-DF2": 2.434, "PBEsol": 2.42}, "force_constant_eV_per_Å2": 8.4}], "strongest_left_out_for_their_coupling": ["symmetric Ge–O stretch of OH on Ge", "torsion of OH on Si", "Ge–O stretch of O on Ge and Si", "skeletal bend at Hf on three Cl and two O", "skeletal bend at Ge on four O", "Hf–O stretch of OH on Hf and Si"], "agreement": "rev-vdW-DF2's wavenumbers lie a mean 2.6% below r²SCAN+rVV10's, and it agrees on the order of 56 of 57 pairs of bands 20 to 200 cm⁻¹ apart. PBEsol's wavenumbers lie a mean 2.1% below r²SCAN+rVV10's, and it agrees on the order of 44 of 45 pairs of bands 20 to 200 cm⁻¹ apart."}, "difference_spectrum": {"about": "r²SCAN+rVV10's harmonic spectrum of the moving groups alone, after the step less before, for a field along the normal, with Gaussian lines 20 cm⁻¹ wide at half height. These are its largest peaks above 1080 cm⁻¹ that come from the bands given, each as the km/mol of one line of the same height. A band that only shifts makes a loss beside a gain, though one of the two can be too low or too weak to be listed. Gases aren't included. Nor are any groups that were held, whose intensities can change by as much or more, as an adsorbate screens or turns them.", "peaks": [{"per_cm": 3801, "mostly": "O–H stretch of OH on Ge"}, {"per_cm": 3694, "mostly": "O–H stretch of weakly hydrogen-bonded OH on Si"}, {"per_cm": 3620, "mostly": "O–H stretch of hydrogen-bonded OH on Si"}, {"per_cm": 3565, "mostly": "O–H stretch of hydrogen-bonded OH on Si"}, {"per_cm": 3520, "mostly": "O–H stretch of hydrogen-bonded OH on Ge"}, {"per_cm": 3489, "mostly": "O–H stretch of hydrogen-bonded OH on Si"}, {"per_cm": 3441, "mostly": "O–H stretch of hydrogen-bonded OH on Si"}, {"per_cm": 3361, "mostly": "O–H stretch of hydrogen-bonded OH on Ge"}, {"per_cm": 3281, "mostly": "O–H stretch of hydrogen-bonded OH on Ge"}, {"per_cm": 1227, "mostly": "bend of OH on Hf and Si"}, {"per_cm": 1139, "mostly": "Si–O stretch of O on Ge and Si"}, {"per_cm": 1108, "mostly": "Si–O stretch of O on Ge and Si"}], "held_groups": "By PBEsol's forces in fields of ±0.1 V/Å, and with each bond as a local mode, the held bonds' stretches' summed normal intensity goes from 22 to 15 km/mol for 2 O–H."}, "run_times": ["r²SCAN+rVV10 relaxation in VASP, after a rough warm-up in PBEsol, 2 runs (118 to 121 atoms): 1,084 to 1,326 s each on 32 vCPUs (AMD EPYC, Intel Xeon).", "r²SCAN+rVV10 force constants and dipole derivatives by finite differences in VASP, after a rough warm-up in PBEsol, 22 runs (118 to 121 atoms): 1,536 to 7,336 s each on 32 vCPUs (AMD EPYC, Intel Xeon).", "rev-vdW-DF2 relaxation in VASP, after a rough warm-up in PBEsol, 2 runs (118 to 121 atoms): 1,583 to 3,411 s each on 16 vCPUs (AMD EPYC, Intel Xeon).", "rev-vdW-DF2 force constants and dipole derivatives by finite differences in VASP, after a rough warm-up in PBEsol, 18 runs (118 to 121 atoms): 773 to 8,252 s each on 16 vCPUs (AMD EPYC, Intel Xeon).", "PBEsol relaxation in VASP, after a rough warm-up in PBEsol, 2 runs (118 to 121 atoms): 1,442 to 2,145 s each on 16 vCPUs (AMD EPYC).", "PBEsol force constants and dipole derivatives by finite differences in VASP, after a rough warm-up in PBEsol, 18 runs (118 to 121 atoms): 417 to 4,645 s each on 16 vCPUs (AMD EPYC, Intel Xeon).", "PBEsol Born charges by perturbation theory in VASP, after a rough warm-up in PBEsol, 2 runs (118 to 121 atoms): 2,589 to 3,060 s each on 16 vCPUs (AMD EPYC, Intel Xeon).", "PBEsol forces in two fields along the normal in VASP, after a rough warm-up in PBEsol, 2 runs (118 to 121 atoms): 405 to 866 s each on 16 vCPUs (AMD EPYC)."]}